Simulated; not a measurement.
{"formula": "Mn5Ga", "space_group": "Cmmm", "property": "electric field gradients and quadrupole couplings", "method": {"name": "r²SCAN", "program": "dft", "known_error": "In our tests on 74 crystals, none a known magnet or with a U, 83 quadrupole couplings lay typically 10% from the measured ones, but small ones can be far off, and in four salts with nearly degenerate d orbitals Fe's Mössbauer splittings were mostly 1.6 to 3 times too large."}, "notes": ["The gradients are for atoms at rest. Vzz is the tensor's principal value of largest size. A coupling is the size of eQVzz/h, for the isotope's tabulated quadrupole moment Q (Stone, IAEA, INDC(NDS)-0833, 2021). A site's number counts its element's sites in the structure's order.", "The gradients are those of the magnetic state, whose order, uneven filling of the orbitals or slight distortion can give a site a gradient or an asymmetry that the structure's symmetry forbids. Where it makes a site's atoms differ, the largest is given. An NQR line leaves out the hyperfine field of that order, which would split it.", "The remaining notes are on the crystal's structure and ground state.", "r²SCAN can give a metal moments that are too large, or that the real one lacks, and can choose the wrong order.", "r²SCAN's large moments on Mn made several metals' volumes over 5% too large in our tests."], "caution": "Some of these results are doubtful; see the notes after them.", "structure": {"cell": {"a": 4.068, "b": 10.612, "c": 4.07}, "sites": [["Mn", "2a", 0, 0, 0], ["Mn", "4i", 0, 0.3345, 0], ["Mn", "4j", 0, 0.1685, 0.5], ["Ga", "2c", 0.5, 0, 0.5]], "relaxed_in": "r²SCAN", "starting_structure": "a calculated one from the Alexandria database"}, "values": {"sites": {"Mn1": {"Vzz_1e21_V_per_m2": -1.52, "asymmetry": 0.29, "isotope": "55Mn", "quadrupole_coupling_size_MHz": 12.1, "highest_NQR_line_MHz": 3.57}, "Mn2": {"Vzz_1e21_V_per_m2": 0.9, "asymmetry": 0.5, "isotope": "55Mn", "quadrupole_coupling_size_MHz": 7.21, "highest_NQR_line_MHz": 2.07}, "Mn3": {"Vzz_1e21_V_per_m2": -0.99, "asymmetry": 0.5, "isotope": "55Mn", "quadrupole_coupling_size_MHz": 7.88, "highest_NQR_line_MHz": 2.26}, "Ga": {"Vzz_1e21_V_per_m2": -0.36, "asymmetry": 0.64, "Vzz_axis": "along c", "isotope": "69Ga", "quadrupole_coupling_size_MHz": 1.48, "highest_NQR_line_MHz": 0.789}}}, "ground_state": {"method": "r²SCAN", "program": "dft", "energy_above_hull_meV_per_atom": 16, "magnetic_order": "antiferromagnetic"}, "notes_on_the_results": {"notes": ["At Ga, a coarser mesh of k-points changes the gradient by 19%.", "By Löwdin's projections, Ga's p orbital along the axis of Vzz holds 1.11 electrons, and the two across it 1.09 each on average. These counts move charge from anions to cations, so they compare only between sites with like neighbours, and to about 0.03 electron. In our tests an imbalance of under 0.2 electron followed the gradient poorly.", "At Mn1, Mn2 and Mn3, a coarser mesh of k-points may change the gradient by up to a quarter, or by 0.04 × 10²¹ V/m² where it is small."]}, "run_times": {"this_property": ["r²SCAN single point with electric field gradients, 2 runs (12 atoms, spin-polarised): 19 s (486 k-points) and 39 s (1,040 k-points) on 16 vCPUs (AMD EPYC).", "r²SCAN single point (12 atoms, 486 k-points, spin-polarised): 29 s on 16 vCPUs (AMD EPYC).", "Together these used 23 vCPU-minutes."]}}